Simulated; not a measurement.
{"formula": "TlAgTeF6", "space_group": "P3", "property": "refractive index and optical absorption", "method": {"name": "r²SCAN by independent particles, moved to HSE06's gap, without excitons, local fields, phonons or spin–orbit coupling", "program": "dft", "known_error": "In our tests on 54 crystals with direct gaps over 1.2 eV, it missed the refractive index measured below the gap by 3% on average, while Abbe numbers were about a quarter too high, and absorption near the edge was often only half the measured."}, "notes": ["If p, d or f levels of Tl and Te form a band edge, spin–orbit coupling mixes them, which can brighten a weak or forbidden transition, though not one that parity forbids, and can shrink the spread between polarisations.", "The onsets rest on HSE06's gap, which is too narrow in such halides, and leave out excitons, which lower a real edge and so take back part of that error. In our tests on five, that gap lay from 1.5 eV under the measured edge of absorption to 0.3 above it.", "In our tests on five halides of Tl or Pb, HSE06's gap with the coupling was 0.4 to 1.0 eV narrower than the measured one.", "Coordinates of k are in the reciprocal axes of the conventional cell.", "The remaining notes are on the crystal's structure and ground state.", "r²SCAN puts Cu's and Ag's filled d levels too high, so such a compound's gap is typically 1 to 2 eV too narrow, and can close.", "With spin–orbit coupling a gap in r²SCAN is usually too narrow, so it needn't be nearer the real one than the gap without."], "caution": "Some of these results are doubtful; see the notes after them.", "values": {"refractive_index_at_long_wavelengths": 1.72, "electronic_permittivity": 2.95, "refractive_index_at_589_nm": 1.75, "refractive_index_at_589_nm_by_polarisation": {"across c": 1.77, "along c": 1.69}, "birefringence_at_long_wavelengths": 0.072, "birefringence_at_589_nm": 0.08, "abbe_number": 35, "onset_of_direct_absorption_at_1_per_μm_eV": 5.01, "onset_above_band_gap_eV": 0.32, "onset_of_direct_absorption_at_10_per_μm_eV": 5.56, "direct_absorption_at_589_nm_per_μm": 0, "efficiency_of_an_ideal_solar_cell_0.5_μm_thick_by_direct_absorption_percent": 0.0}, "structure": {"cell": {"a": 6.425, "c": 4.305}, "sites": [["Tl", "1a", 0, 0, 0], ["Ag", "1b", "1/3", "2/3", 0.468], ["Te", "1c", "2/3", "1/3", 0.4325], ["F", "3d", 0.3177, 0.0178, 0.5484], ["F", "3d", 0.4606, 0.3736, 0.1364]], "relaxed_in": "r²SCAN", "starting_structure": "a calculated one from the Alexandria database"}, "ground_state": {"method": "r²SCAN", "program": "dft", "energy_above_hull_meV_per_atom": 57, "magnetic_order": "none"}, "notes_on_the_results": {"notes": ["Every transition is moved up by 1.20 eV, which makes the least direct gap 5.01 eV, as in HSE06. The band gap in HSE06 is 4.70 eV, and without phonons nothing is absorbed between the two.", "The transition across r²SCAN's least direct gap, at a point near k = (0.33, 0.33, 0.01), is weak: its Kane energy 2|p|²/m is 0.44 eV, as a mean over polarisations (0.66 across c and 0.00 along c). That is summed over the 2 transitions within about 0.03 eV of the lowest. The first transition at that point whose mean Kane energy is 1 eV or more lies 2.06 eV higher.", "Some polarisation reaches 1 per μm at 5.01 eV, and at 5.55 eV all of them do, a spread of 0.55 eV. By axis, it is first reached at 5.01 eV across c and 5.55 eV along c.", "Up to 12 eV, the mean ε₂, smoothed by 0.1 eV, has peaks of 4.5 at 6.9 eV, 2.6 at 7.5 eV and 3.5 at 9.2 eV.", "Spin–orbit coupling, which is left out, narrows the least direct gap by 0.14 eV, and may move the onsets by as much.", "The remaining notes are on the crystal's structure and ground state.", "The crystal's relaxation began in space group P1 with 9 atoms in the primitive cell, and ended within 0.03 Å of the higher symmetry of space group P3."]}, "run_times": {"this_property": ["HSE06 single point with band energies (9 atoms, 45 k-points, bands at 9 k-points): 17 s on 16 vCPUs (AMD EPYC).", "r²SCAN single point with independent-particle optics (9 atoms, 140 k-points, 77 bands, k·p interpolation between the k-points): 49 s on 4 vCPUs (AMD EPYC).", "r²SCAN single point with independent-particle optics (9 atoms, 140 k-points, 1 k-point for the optics, 18 empty bands): 24 s on 4 vCPUs (AMD EPYC).", "Together these used 9.4 vCPU-minutes."]}}